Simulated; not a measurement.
{"formula": "Li2Ti6O13", "space_group": "C2/m", "property": "point defect", "of": {"defect": "Al on Ti's site", "site": ["Ti", "4i", 0.2295, 0, 0.7711]}, "method": {"name": "HSE06 supercell at one k-point, with the atoms held where r²SCAN left them after a search in PBEsol, and corrected for its size", "program": "VASP 6.6.1, with our DFT code for the band gap and the permittivities, and pydefect 0.10.1 for the correction"}, "notes": ["Only the nearest neighbours are listed, so longer bonds may be left out.", "In such a compound of Ti, HSE06's gap may be too wide as well as too narrow, and the levels' depths err with it.", "The remaining notes are on the crystal's structure and ground state.", "In a wide-gap oxide of Ti, V, Nb, Ta, Mo or W, the gap in r²SCAN is typically 0 to 15% below the measured edge of absorption, by our tests."], "caution": "Some of these results are doubtful; see the notes after them.", "values": {"host_band_gap_eV": 4.63, "transition_levels": [{"charges": "+2/-1", "above_valence_band_eV": 1.4, "below_conduction_band_eV": 3.23}]}, "structure": {"cell": {"a": 15.377, "b": 3.743, "c": 9.163, "beta": 99.5}, "sites": [["Li", "4i", 0.049, 0, 0.7527], ["Ti", "4i", 0.115, 0, 0.0939], ["Ti", "4i", 0.167, 0, 0.4354], ["Ti", "4i", 0.2295, 0, 0.7711], ["O", "2a", 0, 0, 0], ["O", "4i", 0.0736, 0, 0.2879], ["O", "4i", 0.1292, 0, 0.6129], ["O", "4i", 0.1584, 0, 0.9049], ["O", "4i", 0.2389, 0, 0.2432], ["O", "4i", 0.2958, 0, 0.5725], ["O", "4i", 0.3531, 0, 0.8878]], "relaxed_in": "r²SCAN", "starting_structure": "a measured one from the Crystallography Open Database"}, "ground_state": {"method": "r²SCAN", "program": "our DFT code", "energy_above_hull_meV_per_atom": 27, "magnetic_order": "none"}, "notes_on_the_results": {"notes": ["Charges from +3 to −1 were calculated, in a supercell of 63 atoms whose images lie 9.5 Å apart. There, at one mean-value k-point, away from Γ, VASP relaxed 21 defect structures with PBEsol, and then, with r²SCAN, the best at each charge that the defect held. A relaxation stops, often at its first step in the second functional, once it is predicted to gain under 4 meV more in the first or 8 meV in the second, and that gain is counted. One that runs out of steps may have up to 50 meV left. The size correction (after Kumagai and Oba) uses a static permittivity of 15 to 43 by axis. Of three sites it is on the one that is lowest at a charge of −1, by 0.02 and 0.11 eV in PBEsol. Its other charges were started only there, and on another site its levels may differ.", "VASP then ran HSE06 on five of the defect's structures and on the perfect cell, with the atoms held. Those are the states that were stable in r²SCAN or might become so, and the hybrid hasn't tested any other charge. The valence-band top is the perfect cell's highest level, moved by r²SCAN's step from its k-point to the true top, and the gap of 4.6 eV is HSE06's by our DFT code.", "As the Fermi level rises through the gap, the defect's charge goes from +2 to −1. (+2/−1) lies 1.40 eV above the valence-band top and 3.23 eV below the conduction-band bottom. It takes more than one electron at once (negative U), and there the charge +1 lies 0.68 eV higher and 0 lies 0.16 eV higher.", "Counting from the valence-band top, the study from r²SCAN's energies, in the same gap, has (+3/+2) at 0.01 eV; (+2/−1) at 1.20 eV.", "At a charge of −1, it has 6 O at 1.84 to 2.08 Å, where Ti had 6 O at 1.77 to 2.23 Å. At a charge of +2, with one unpaired electron and 94% of the atoms' spin on two O, it has 5 O at 1.78 to 1.89 Å, where Ti had 5 O at 1.77 to 2.02 Å (of which 1 O is now 2.70 Å away), and lies 0.5 Å off the site, and one O atom has moved 1.6 Å off its site, and two O have formed a bond of 1.36 Å.", "At a charge of +2, HSE06 leaves a force of 2.1 eV/Å, net of any in the perfect cell, on an atom, so that state might gain up to some tenths of an eV by relaxing."], "on_the_method": {"known_error": "Only two deep acceptors' levels were checked, which were 0.06 and 0.13 eV deeper than measured."}}, "run_times": {"this_property": ["Our DFT code, r²SCAN single point (21 atoms, 36 k-points): 12 s on 4 vCPUs (Intel Xeon).", "Our DFT code, HSE06 single point with band energies (21 atoms, 25 k-points, bands at 5 k-points): 92 s on 16 vCPUs (Intel Xeon).", "Our DFT code, r²SCAN single point with band energies (21 atoms, 80 k-points, bands at 4 k-points): 22 s on 4 vCPUs (Intel Xeon).", "Our DFT code, r²SCAN DFPT Γ-point phonons, permittivity and Born charges with their ground state (21 atoms, 36 k-points, further k-points of its own for the field's response): 48 s on 16 vCPUs (AMD EPYC).", "pydefect, finite-size charge corrections, 27 runs: 2 to 4 s each on 4 vCPUs, summing to 73 s.", "Its runs, timed or not, include those on the perfect crystal, and the semilocal search for the defect's structures."]}}